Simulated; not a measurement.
{"formula": "Ca5Au2", "space_group": "C2/c", "property": "surface energy and work function", "of": {"face": "(0 0 1)", "termination": "CaAu, with Ca at 0.79 Å beneath it as cut"}, "method": {"name": "r²SCAN on a slab", "program": "dft", "known_error": "In our r²SCAN tests, work functions were 0.2 eV too low on average and up to 0.7 (37 faces of 16 crystals), and five elements' mean surface energies within 21% of measurement; compounds' are untested."}, "notes": ["The surface stress is rough: in our test on one face of a metal, it went from 0.8 to 1.9 N/m with the mesh and the thickness.", "The cut breaks 10.3 Ca–Au (3.01 to 3.10 Å) and 10.3 Ca–Ca (3.73 to 3.84 Å) bonds per nm², for the two new faces together.", "The slab is bare and stoichiometric. A learned potential (PET-OMat) chose its cut and starting positions, from which r²SCAN relaxed it. A reconstruction may have been missed, and no other thickness was tried.", "The values leave out spin–orbit coupling."], "values": {"surface_energy_J_per_m2": 0.67, "work_function_eV": 2.87, "tensile_surface_stress_averaged_over_directions_N_per_m": 0.3, "outer_atoms_move_out_from_slab_middle_A": {"Au": -0.29, "Ca": -0.08}}, "structure": {"cell": {"a": 16.781, "b": 6.917, "c": 7.717, "beta": 97.73}, "sites": [["Ca", "4e", 0, 0.0744, 0.25], ["Ca", "8f", 0.0911, 0.3945, 0.921], ["Ca", "8f", 0.2178, 0.0799, 0.3162], ["Au", "8f", 0.1107, 0.2087, 0.5817]], "relaxed_in": "r²SCAN", "starting_structure": "a measured one from the Crystallography Open Database", "slab": {"atoms": 28, "thickness_A": 15.3, "surface_cell": {"a": 6.92, "b": 9.08, "gamma": 67.6}}}, "ground_state": {"method": "r²SCAN", "program": "dft", "energy_above_hull_meV_per_atom": 0, "magnetic_order": "none"}, "run_times": {"this_property": ["The learned potential PET-OMat, first guess at the structure, which DFT may not use (14 atoms): 9 s on 4 vCPUs (Intel Xeon).", "The learned potential PET-OMat, screening and relaxations of candidate slabs, 3 runs (at most 112 atoms): from 45 s (1 face) to 3.2 min (15 faces) on 16 vCPUs, summing to 4.9 min.", "r²SCAN relaxation in a fixed cell, 4 runs (28 atoms, cell with vacuum): from 45 s (30 k-points, 4 steps) to 56 s (20 k-points, 5 steps) on 16 vCPUs (AMD EPYC), summing to 3.4 min.", "r²SCAN single point, 7 runs: from 28 s (14 atoms, 448 k-points) to 61 s (28 atoms, 48 k-points, cell with vacuum) on 16 vCPUs (AMD EPYC), summing to 5.5 min.", "Together these used 3.7 vCPU-hours.", "These runs were for 4 cuts of its faces together."]}}